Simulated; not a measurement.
{"formula": "Pb2MnO4", "space_group": "P-42_1c", "property": "the gap and the moments in a hybrid functional", "method": {"name": "a hybrid functional, starting from the crystal as relaxed in r²SCAN+U (U = 1.7 eV on Mn)", "program": "dft", "settings": {"hybrid": "r2SCAN0"}, "run_in": "r²SCAN0", "as_run": ["The DFT code calculated the crystal as relaxed in r²SCAN+U, with no atom moved and in its magnetic order, in r²SCAN0, which has 25% exact exchange at every range, with the rest of exchange and correlation from r²SCAN."], "in_general": "Bands and any moments are made self-consistent in the hybrid from the ground state's magnetic order, with atoms held and without spin–orbit coupling. The less a crystal screens, the more exact exchange it needs. In our tests against 125 nonmagnetic solids' measured gaps, HSE06 was mostly nearer where PBE0 gave under 5 eV, which averaged 0.5 too wide. PBE0 was nearer above. Beyond 6.5 eV both fell short. The DFT code gives the levels and the moments, and our own scripts find the band edges among them.", "caveats": ["Spin–orbit coupling, which is left out, may narrow this gap. In our tests on 186 insulators with lead, pooled over methods from PBE and r²SCAN to hybrids and G₀W₀, it took 0.3 eV off the gap in the median, and up to 1.4."]}, "notes": ["The DFT code calculated the crystal as relaxed in r²SCAN+U, with no atom moved and in its magnetic order, in r²SCAN0, which has 25% exact exchange at every range, with the rest of exchange and correlation from r²SCAN."], "values": {"band_gap_by_r²SCAN0_in_eV": 3.39}, "structure": {"cell": {"a": 12.909, "c": 5.135}, "sites": [["Pb", "8e", 0.0015, 0.3292, 0.2052], ["Pb", "8e", 0.0771, 0.124, 0.7551], ["Mn", "8e", 0.1969, 0.7735, 0.7629], ["O", "8e", 0.0614, 0.7746, 0.9006], ["O", "8e", 0.0862, 0.1889, 0.3444], ["O", "8e", 0.1443, 0.7228, 0.4357], ["O", "8e", 0.1733, 0.2579, 0.9227]], "relaxed_in": "r²SCAN+U (U = 1.7 eV on Mn)", "starting_structure": "a measured one from the Crystallography Open Database"}, "notes_on_the_results": {"notes": ["Band gap (r²SCAN0): 3.39 eV, indirect. The least direct gap is 3.60 eV. That is in the zone of the magnetic cell, which is twice as large as the crystal's primitive cell and folds its bands. Spin–orbit coupling, which is left out, may narrow this gap. In our tests on 186 insulators with lead, pooled over methods from PBE and r²SCAN to hybrids and G₀W₀, it took 0.3 eV off the gap in the median, and up to 1.4. r²SCAN+U's own gap is 1.68 eV, and its least direct gap is 1.83 eV.", "Moments in r²SCAN0: Mn 2.68 (2.61 before) μB, with a net moment of 0.00 μB per formula unit."]}, "run_times": {"this_calculation": ["r²SCAN0 single point with band energies (112 atoms, 4 k-points, bands at 2 k-points, spin-polarised): 14 min on 32 vCPUs (Intel Xeon)."]}}